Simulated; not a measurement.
{"formula": "Ag3SnTe2", "space_group": "C2/m", "property": "Mössbauer parameters", "of": {"nucleus": "119Sn"}, "method": {"name": "r²SCAN+rVV10", "program": "dft", "known_error": "In our tests its isomer shifts missed 27 measured ones by 0.12 mm/s on average, and its splittings were typically a quarter off, and too large for tin(II)."}, "notes": ["The parameters are for atoms at rest. Velocities are for the γ ray of 23.87 keV. The splitting has the sign of eQVzz, for the excited level's tabulated quadrupole moment Q of −132 mb (Stone, IAEA, INDC(NDS)-0833, 2021).", "The isomer shift is against CaSnO₃ or SnO₂, from the density at the nucleus by a straight line that is fitted to the measured shifts of 27 sites. How well it ranks similar crystals hasn't been tested.", "Spin–orbit coupling is left out, which can move the gradients at and beside Sn and Te. In our tests it moved some heavy elements' by next to nothing, and Bi's in Bi₂Se₃ by over half.", "The remaining notes are on the crystal's structure and ground state.", "r²SCAN+rVV10 puts Cu's and Ag's filled d levels too high, so such a compound's gap is typically 0.6 to 1.1 eV too narrow, and can close."], "values": {"sites": {"Sn": {"isomer_shift_mm_per_s": 2.8, "quadrupole_splitting_mm_per_s": 2.91, "Vzz_1e21_V_per_m2": -35.0, "asymmetry": 0.15, "Vzz_axis": "at 25° to its shortest bond (to Ag)"}}}, "structure": {"cell": {"a": 15.627, "b": 4.407, "c": 12.143, "beta": 128.11}, "sites": [["Ag", "4i", 0.0102, 0, 0.1247], ["Ag", "4i", 0.3227, 0, 0.7294], ["Ag", "4i", 0.3331, 0, 0.0378], ["Sn", "4i", 0.1021, 0, 0.5194], ["Te", "4i", 0.2014, 0, 0.1355], ["Te", "4i", 0.4731, 0, 0.6835]], "relaxed_in": "r²SCAN+rVV10", "starting_structure": "a calculated one from the Alexandria database"}, "ground_state": {"method": "r²SCAN+rVV10", "program": "dft", "energy_above_hull_meV_per_atom": 130, "magnetic_order": "none"}, "notes_on_the_results": {"notes": ["By Löwdin's projections, Sn's valence shell holds 1.72 s and 2.30 p electrons, of which the p orbital along the axis of Vzz holds 1.05 electrons, and the two across it 0.62 each on average. These counts move charge from anions to cations, so they compare only between sites with like neighbours, and to about 0.03 electron. In our tests such counts followed large changes of a gradient, but not always those of about 10%. In a few test crystals an s electron was worth about +3.6 mm/s of shift, and a p electron −0.4."]}, "run_times": {"this_property": ["r²SCAN+rVV10 single point with electric field gradients, 2 runs (12 atoms): 28 s (300 k-points) and 83 s (675 k-points) on 16 vCPUs (Intel Xeon).", "r²SCAN+rVV10 single point (12 atoms, 300 k-points): 38 s on 16 vCPUs (Intel Xeon).", "Together these used 40 vCPU-minutes."]}}